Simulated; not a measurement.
{"formula": "Pd2Pt2P", "space_group": "Ccc2", "property": "electric field gradients and quadrupole couplings", "method": {"name": "r²SCAN", "program": "dft", "known_error": "In our tests on 74 crystals, 83 quadrupole couplings of various elements lay typically 10% from the measured ones, and within 25% four times in five, though small ones can be far off."}, "notes": ["The gradients are for atoms at rest. Vzz is the tensor's principal value of largest size.", "Spin–orbit coupling is left out, which can move the gradients at and beside Pt. In our tests it moved some heavy elements' by next to nothing, and Bi's in Bi₂Se₃ by over half."], "caution": "Some of these results are doubtful; see the notes after them.", "values": {"sites": {"Pd": {"Vzz_1e21_V_per_m2": null}, "Pt": {"Vzz_1e21_V_per_m2": null}, "P": {"Vzz_1e21_V_per_m2": -1.3, "asymmetry": 0.71, "Vzz_axis": "at 26° to its shortest bond (to Pt)"}}}, "structure": {"cell": {"a": 7.188, "b": 7.396, "c": 5.571}, "sites": [["Pd", "8d", 0.1852, 0.0447, 0], ["Pt", "8d", 0.0417, 0.3158, 0.3047], ["P", "4c", 0.25, 0.25, 0.6378]], "relaxed_in": "r²SCAN", "starting_structure": "a calculated one from the Alexandria database"}, "ground_state": {"method": "r²SCAN", "program": "dft", "energy_above_hull_meV_per_atom": 25, "magnetic_order": "none"}, "notes_on_the_results": {"notes": ["In 10²¹ V/m², Vzz comes out as +4.74 (asymmetry 0.24) at Pd and +6.6 (asymmetry 0.25) at Pt. That isn't given as a value, since it's what is left of large parts that cancel, on which our codes have disagreed.", "By Löwdin's projections, P's p orbital along the axis of Vzz holds 1.17 electrons, and the two across it 1.15 each on average. These counts move charge from anions to cations, so they compare only between sites with like neighbours, and to about 0.03 electron. In our tests an imbalance of under 0.2 electron followed the gradient poorly."]}, "run_times": {"this_property": ["r²SCAN single point with electric field gradients, 2 runs (10 atoms): 24 s (1,296 k-points) and 37 s (2,560 k-points) on 16 vCPUs (AMD EPYC).", "r²SCAN single point (10 atoms, 600 k-points): 57 s on 4 vCPUs (AMD EPYC).", "Together these used 20 vCPU-minutes."]}}